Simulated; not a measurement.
{"formula": "HgSb4S8", "space_group": "C2/c", "property": "relaxed structure and ground state", "method": {"name": "vdW-DF2", "program": "VASP 6.6.1", "in_general": "The crystal is relaxed with density functional theory in VASP, a plane-wave PAW code, using vdW-DF2, a nonlocal van der Waals functional, with spin. DFT starts from a learned potential's guess (PET-MAD or PET-OMat) where that lies near the starting structure, and from the starting structure too where the guess goes far. A few collinear magnetic orders are tried wherever a moment survives, and the relaxation keeps the starting symmetry unless such an order lowers it. All this is at 0 K, for perfectly ordered crystals, without zero-point energy, spin–orbit coupling or a Hubbard U. VASP gives the energies, forces and stresses, and our own optimiser moves the atoms and the cell, with the stress corrected for the finite cutoff."}, "structure": {"cell": {"a": 22.661, "b": 4.329, "c": 31.669, "beta": 104.81}, "sites": [["Hg", "4a", 0, 0, 0], ["Hg", "4e", 0, 0.5067, 0.25], ["Sb", "8f", 0.0712, 0.107, 0.8696], ["Sb", "8f", 0.0717, 0.3948, 0.1193], ["Sb", "8f", 0.2144, 0.4175, 0.0416], ["Sb", "8f", 0.2149, 0.1407, 0.7903], ["S", "8f", 0.0399, 0.0164, 0.6716], ["S", "8f", 0.0391, 0.4848, 0.4221], ["S", "8f", 0.0923, -0.0141, 0.5599], ["S", "8f", 0.0912, 0.5038, 0.3107], ["S", "8f", 0.1826, 0.4563, 0.2278], ["S", "8f", 0.1832, 0.027, 0.978], ["S", "8f", 0.2245, 0.0273, 0.6486], ["S", "8f", 0.2241, 0.4786, 0.8986]], "relaxed_in": "vdW-DF2", "starting_structure": "a measured one from the Crystallography Open Database", "before_relaxation": {"space_group": "C2/c", "cell": {"a": 21.426, "b": 3.995, "c": 30.154, "beta": 104.26}, "sites": [["Hg", "4a", 0, 0, 0], ["Hg", "4e", 0, 0.4966, 0.25], ["Sb", "8f", 0.0747, 0.062, 0.8695], ["Sb", "8f", 0.0751, 0.4411, 0.1194], ["Sb", "8f", 0.2133, 0.435, 0.0423], ["Sb", "8f", 0.2137, 0.1015, 0.7917], ["S", "8f", 0.0394, 0.0128, 0.6727], ["S", "8f", 0.0387, 0.4879, 0.4226], ["S", "8f", 0.0936, 0.0013, 0.5595], ["S", "8f", 0.0937, 0.4915, 0.3101], ["S", "8f", 0.1814, 0.4673, 0.2278], ["S", "8f", 0.1817, 0.0138, 0.978], ["S", "8f", 0.2224, 0.0226, 0.6487], ["S", "8f", 0.2219, 0.4866, 0.8986]]}}, "values": {"volume_Å3_per_atom": 28.88, "density_g_per_cm3": 4.18, "formation_energy_eV_per_atom": -0.261, "band_gap_eV": 1.31, "least_direct_gap_eV": 1.55, "magnetic_order": "none"}, "measured": ["Measured at an unlisted temperature: a = 21.426 Å, b = 3.995 Å, c = 30.154 Å and β = 104.26° (Borisov et al., Crystallography Reports 55, 224, 2010; COD 9017849). The relaxed volume is 20.1% larger. In the measured cell, the relaxed fractional coordinates put every atom within 0.20 Å of its measured place."], "notes_on_the_results": {"notes": ["Relaxed HgSb₄S₈: space group C2/c, 52 atoms in the primitive cell, 28.88 Å³ per atom, 4.18 g/cm³", "Neighbours: Hg1 and Hg2 have 2 S at 2.44 Å (179 to 180° apart) [more S from 3.52 Å]. Sb1 and Sb3 have 5 S (3 at 2.55 to 2.67 and 2 at 3.24 to 3.33 Å) [SbS₃ trigonal pyramid; more S from 3.44 Å]. Sb2 and Sb4 have 4 S (3 at 2.55 to 2.66 and 1 at 3.22 Å) [SbS₃ trigonal pyramid; more S from 3.36 Å]. S1, S2, S5 and S6 have 3 Sb (2 at 2.55 to 2.65 and 1 at 3.22 to 3.29 Å, the nearest two 92 to 101° apart). S3 has 1 Hg at 2.44 Å and 1 Sb at 2.63 Å (Hg–S–Sb 107°). S4 has 1 Hg at 2.44 Å and 3 Sb (1 at 2.64, 1 at 3.33 and 1 at 3.40 Å). S7 has 1 S at 2.13 Å and 1 Sb at 2.66 Å (S–S–Sb 100°). S8 has 1 S at 2.13 Å and 2 Sb at 2.67 and 3.32 Å. The shortest Sb–Sb distance is 3.72 Å.", "The strongest bonds, judged by their lengths, form layers, and the shortest contact between those is Sb–S at 3.40 Å.", "DFT ends in this structure both from the starting structure and from a learned potential's guess.", "Formation energy: −0.261 eV per atom, from fcc Hg (space group Fm-3m, not its usual form), rhombohedral Sb (space group R-3m) and orthorhombic S₈ (space group Fddd).", "Magnetism: no moments survive from a start with parallel spins.", "Band gap (vdW-DF2): 1.31 eV, indirect, from a point near k = (0, 0.25, 0) to the zone-boundary point k = (1, 0, 0). The least direct gap is 1.55 eV, at a point near k = (0, 0.24, 0). Here k is in the reciprocal axes of the conventional cell."]}, "run_times": {"this_calculation": ["The learned potential PET-MAD, first guess at the structure, which DFT may not use (52 atoms): 16 s on 4 vCPUs (Intel Xeon).", "VASP, vdW-DF2 single point, 2 runs (52 atoms, 12 k-points, spin-polarised, light settings): 8.1 to 12 min each on 32 vCPUs (AMD EPYC).", "The learned potential PET-OMat, finite-difference Hessian to precondition DFT's relaxation, 5 runs (52 atoms): 13 to 18 s each on 4 vCPUs, summing to 76 s.", "VASP, vdW-DF2 relaxation, 5 runs (52 atoms): from 30 min (5 k-points, 4 steps) to 2.9 h (12 k-points, 14 steps) on 32 vCPUs, summing to 6.4 h.", "VASP, vdW-DF2 single point with band energies (52 atoms, 12 k-points, bands at 56 k-points): 1.7 h on 32 vCPUs (AMD EPYC).", "Together these used 269 vCPU-hours."]}}